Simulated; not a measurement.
{"formula": "CaAg2Ge2", "space_group": "P4/nmm", "property": "optical response and colour of a metal", "method": {"name": "r²SCAN", "program": "dft", "known_error": "In our tests on 21 metals, its reflectance near 633 nm missed the measured one by 4 percentage points in the median, but by 19 to 28 in copper, TiN and AuAl₂, and in an earlier test by 38 in VN."}, "notes": ["The spectrum is that of independent particles, without local fields or spin–orbit coupling. The free electrons' damping isn't calculated, but taken as 0.1 eV. The transitions between bands are smeared by 0.1 eV, and their lifetimes, which would smooth peaks and dips, are left out.", "A reflectance is a flat surface's at normal incidence, and the colour is that of its mirror reflection in daylight. They and ε are means over polarisations. The film is free-standing and has that mean ε, and the sunlight is AM1.5G. The sphere is far smaller than the wavelength, and a value for a range is a mean over photon energy. The dip is the lowest clear local minimum from 390 to 750 nm, and its place is only rough.", "r²SCAN puts the filled d bands of Ag too high, so any transitions from them begin too low, in a true metal by some tenths of an eV.", "The lowest plasmon is taken as the first energy at which ε₁ rises through zero with an ε₂ under 2, or under 5 if that zero is sharp. The strongest peak of energy loss can lie far higher. Over 8 eV ε₁ often grazes zero, so the plasmon can be many eV wide, and another zero could have counted. Its energy hasn't been tested against measurement."], "caution": "The crystal's structure or ground state is in some doubt; see the notes after the results.", "values": {"unscreened_plasma_energy_of_free_electrons_eV": 5.14, "least_unscreened_plasma_energy_over_polarisations_eV": 4.58, "polarisation_of_plasmon_and_onset": "across c", "lowest_plasmon_eV": 12.84, "interband_onset_eV": null, "reflectance_percent": {"450 nm": 38, "550 nm": 51, "633 nm": 68, "650 nm": 70}, "permittivity_at_633_nm": {"ε1": -8.3, "ε2": 6.8}, "dip_in_reflectance": {"wavelength_nm": 500, "reflectance_percent": 37}, "interband_ε2": {"0.5 eV": 95, "0.75 eV": 43, "1 eV": 44, "1.25 eV": 17, "1.5 eV": 13, "2 eV": 6.3, "3 eV": 9.5, "5 eV": 5.6}, "plasmonic_quality_−ε1/ε2_at_633_nm": 1.2, "colour_CIELAB": {"L*": 77, "a*": 12, "b*": 16, "C*": 20}, "sunlight_absorbed_by_an_opaque_piece_percent": 33, "daylight_through_a_10_nm_film_percent": 53, "width_of_hyperbolic_range_eV": 0.0, "absorption_of_a_small_sphere_in_water_um2_per_um3": {"400 to 700 nm": 28, "700 to 1350 nm": 4.1}, "mean_interband_ε2_from_800_to_2500_nm": 37}, "structure": {"origin_choice": 2, "cell": {"a": 4.289, "c": 11.23}, "sites": [["Ca", "2c", 0.25, 0.25, 0.2416], ["Ag", "2a", 0.75, 0.25, 0], ["Ag", "2c", 0.25, 0.25, 0.6394], ["Ge", "2b", 0.75, 0.25, 0.5], ["Ge", "2c", 0.25, 0.25, 0.8624]], "relaxed_in": "r²SCAN", "starting_structure": "a guess, made by putting other elements into a structure that a learned potential had relaxed, and scaling its cell"}, "ground_state": {"method": "r²SCAN", "program": "dft", "energy_above_hull_meV_per_atom": 112, "magnetic_order": "none"}, "notes_on_the_results": {"notes": ["The free electrons' plasma energy is 5.14 eV (5.4 across c and 4.6 along c). The plasmon is given for light polarised across c, where the crystal conducts best. That polarisation's ε₁ first rises through zero at 2.63 eV, but with an ε₂ of 6.8 that is too damped to count as a plasmon. The lowest zero that is sharp, or has little loss, is the plasmon at 12.84 eV.", "Up to 8 eV, the mean ε₂ of the transitions between bands has a local peak of 9.7 at 3.2 eV. For light polarised across c, the ε₂ of the transitions between bands is already over 1 at 0.3 eV, the lowest energy that is looked at, so no onset is given. A clear window, in which it stays under 1 just above the plasmon, is looked for only where the plasmon lies under 5 eV.", "At 633 nm, by axis, ε is −10 + 6.6i across c and −5.0 + 7.1i along c. Depending on the polarisation, it reflects 73% across c and 56% along c, a contrast of 17 points.", "Between 0.5 and 5 eV, a small sphere of it in water absorbs with its most prominent peak at 2.29 eV, where its cross-section for each volume is 44 μm² per μm³ and ε is −3.8 + 4.6i for the polarisation that absorbs most. By 5 eV that cross-section has risen further, to 89. The sphere's plasmon needs ε₁ near −3.5 and a small ε₂.", "From 2.91 eV to 3.29 eV, ε₁ is negative for one polarisation and positive for another, and that is the widest of several such stretches. But to count as hyperbolic it has to be larger in size than ε₂ in both, and no such range is 0.05 eV wide. Within that stretch it comes nearest at 3.12 eV, where ε is 0.77 + 9.5i across c and −0.80 + 10i along c.", "The remaining notes are on the crystal's structure and ground state.", "Another structure of this formula, a measured one (COD 7209366) in space group I4/mmm, lies 97 meV per atom below the crystal."]}, "run_times": {"this_property": ["r²SCAN single point with independent-particle optics (10 atoms, 294 k-points, 147-point k-mesh for the optics, 148 bands, k·p interpolation between the k-points): 2.5 min on 4 vCPUs (Intel Xeon)."]}}